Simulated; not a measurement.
{"formula": "Y12Co6In", "space_group": "Im-3", "property": "relaxed structure and formation energy", "method": {"name": "r²SCAN", "program": "dft", "known_error": "On magnetic metals in our tests, it missed measured formation enthalpies by 0.08 eV per atom and volumes by 2% on average. Its competing phases and elements may have used any of our builds. Put on one zero, their energies agreed within 0.13 meV per atom in nine of ten, but about one magnetic run in fifty ended in another state."}, "notes": ["A learned potential took the relaxation's first steps, and DFT finished it. No distortion of lower symmetry was looked for, except any that an order of spins or orbitals brings, so the crystal may be unstable against one.", "The hull is built from a list of measured and predicted phases of these elements, in the same method. Most of those were relaxed by a learned potential and then loosely by DFT, which in a few left the potential's cell as it was.", "In our tests the cohesive energies of 22 transition metals missed by 0.4 eV per atom on average, and a compound carries its elements' errors in proportion.", "The states at the Fermi level are averaged over about 0.1 eV.", "The formation energy is relative to hcp Y (ferromagnetic in r²SCAN, unlike the real metal; the moments lower that metal by about 40 meV per Y atom), ferromagnetic fcc Co (lower in r²SCAN than its usual form) and tetragonal In.", "Our list of phases has no other structure of this formula, so none was compared.", "r²SCAN puts the magnetic metals Cr, Fe and Co too low in energy beside many of their compounds, so one that has been made can seem unstable, most of all where that element is among its competing phases. In our tests, the formation energies of CoSb, Co₂P, Zr₂Co, HfCo₂, FeGe, FeSi and Cr₃Si lay about 0.1 to 0.2 eV per atom above measured ones, but those of Pt's alloys with Cr or Fe (CrPt₃, FePt, FePt₃ and Fe₃Pt) lay about as far below.", "r²SCAN can give a metal moments that are too large, or that the real one lacks, and can choose the wrong order."], "values": {"formation_energy_eV_per_atom": -0.153, "energy_above_hull_meV_per_atom": 15, "cohesive_energy_eV_per_atom": 4.37, "band_gap_eV": 0.0, "states_at_fermi_level_per_eV_per_atom": 0.73, "unenhanced_sommerfeld_coefficient_mJ_per_K2_per_mol_of_atoms": 1.72, "density_g_per_cm3": 5.51, "volume_Å3_per_atom": 24.34, "magnetic_order": "ferrimagnetic", "kind_of_order_is_decided_in_this_method": true, "net_moment_μB_per_formula_unit": 1.09, "dimensions_of_bonding": 3, "is_polar": false, "nearest_neighbours_Å": {"Co–Co": 2.17, "Y–Co": 2.73, "Y–In": 3.48}, "neighbours": {"Y": "4 Co (1 at 2.73, 2 at 2.89 and 1 at 3.54 Å), 1 In at 3.48 Å and 9 Y (4 at 3.58, 4 at 3.65 and 1 at 3.72 Å)", "Co": "1 Co at 2.17 Å and 8 Y (2 at 2.73, 4 at 2.89 and 2 at 3.54 Å)", "In": "12 Y at 3.48 Å [icosahedron]"}, "lowest_mixture_of_other_formulas": [{"formula": "Y12Co5In", "space_group": "Immm", "share_of_atoms": 0.744, "formation_energy_eV_per_atom": -0.167, "structure_is_from": "Alexandria"}, {"formula": "YCo", "space_group": "R-3m", "share_of_atoms": 0.21, "formation_energy_eV_per_atom": -0.116, "structure_is_from": "the Materials Project"}, {"formula": "Y8CoIn3", "space_group": "P6_3mc", "share_of_atoms": 0.045, "formation_energy_eV_per_atom": -0.428, "structure_is_from": "the Materials Project"}], "energy_above_that_mixture_meV_per_atom": 15}, "structure": {"cell": {"a": 9.744}, "sites": [["Y", "24g", 0, 0.191, 0.302], ["Co", "12e", 0.1112, 0, 0.5], ["In", "2a", 0, 0, 0]], "relaxed_in": "r²SCAN", "before_relaxation": {"source": "a calculated one from the Alexandria database", "space_group": "Im-3", "cell": {"a": 9.703}, "sites": [["Y", "24g", 0, 0.1936, 0.3024], ["Co", "12e", 0.1122, 0, 0.5], ["In", "2a", 0, 0, 0]]}}, "notes_on_the_results": {"notes": ["The relaxed crystal is itself among the listed phases, one built by analogy with a form of Sm₁₂Co₆In."]}, "run_times": {"relaxation_and_ground_state": ["The learned potential PET-OMat, first guess at the structure, which DFT may not use (19 atoms): 6 s on 4 vCPUs (AMD EPYC).", "r²SCAN single point, 2 runs (19 atoms): 17 s (5×5×5 k-mesh, light settings) and 25 s (3×3×3 k-mesh, spin-polarised) on 4 vCPUs (Intel Xeon).", "r²SCAN single point, 9 runs (spin-polarised): from 11 s (19 atoms, 5×5×5 k-mesh, light settings) to 59 s (38 atoms, 108 k-points) on 16 vCPUs (AMD EPYC), summing to 3.9 min.", "r²SCAN relaxation, 2 runs (spin-polarised): 30 s (19 atoms, 5×5×5 k-mesh, 5 steps) and 1.7 min (38 atoms, 54 k-points, 6 steps) on 16 vCPUs (AMD EPYC).", "r²SCAN single point with band energies, 3 runs (19 atoms, 6×6×6 k-mesh, spin-polarised): from 24 s (bands at 21 k-points) to 36 s (bands at 35 k-points) on 16 vCPUs (AMD EPYC), summing to 95 s.", "Together these used 2.1 vCPU-hours."]}}